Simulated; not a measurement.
{"formula": "VRh", "space_group": "Cmmm", "property": "magnetic moments under pressure", "method": {"name": "r²SCAN, from cells of slightly less and more volume with the shape and atoms relaxed, at 0 K", "program": "dft", "known_error": "In our tests of r²SCAN on three strongly magnetic metals, the net moment's fall with pressure was within 12% of the measured one in two of them, but three times too small in YFe₂, and in 29 crystals whose d ln m/d ln V was 1 or more, another meta-GGA found no magnetic order in half, and typically differed by a factor of two in the rest."}, "caution": "The crystal's structure or ground state is in some doubt; see the notes after the results.", "structure": {"cell": {"a": 5.744, "b": 6.7, "c": 2.793}, "sites": [["V", "4g", 0.2054, 0, 0], ["Rh", "4j", 0, 0.2836, 0.5]], "relaxed_in": "r²SCAN", "starting_structure": "a calculated one from the Materials Project"}, "values": {"log_moment_slope_with_log_volume": 12.1, "hydrostatic_bulk_modulus_GPa": 223}, "ground_state": {"method": "r²SCAN", "program": "dft", "energy_above_hull_meV_per_atom": 0, "magnetic_order": "antiferromagnetic", "kind_of_order_is_decided_in_this_method": false}, "notes_on_the_results": {"notes": ["With 2% less and more volume (steps of 0.02 in ln V), and the shape and atoms relaxed, in the same magnetic order, the pressure changes by +4.68 and −4.25 GPa, which is a bulk modulus of 223 GPa. Each 1% of volume changes a by 0.33%, b by 0.32% and c by 0.35%.", "The integral of the spin density's size, which is 0.33 μB per atom, changes by −25.97% when squeezed and by +22.51% when stretched, so d ln m/d ln V is 12.12.", "The remaining notes are on the crystal's structure and ground state.", "The magnetic order is undecided, since the lowest states are too close to rank with confidence. DFT often gives a metal weak moments that the real one lacks, so this one's may not be real."]}, "run_times": {"this_property": ["r²SCAN relaxation in a fixed cell, 7 runs (4 atoms, 4,000 k-points, spin-polarised): from 51 s (1 step) to 5.9 min (5 steps) on 16 vCPUs, summing to 26 min."]}}